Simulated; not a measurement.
{"formula": "AgAu3S2", "space_group": "R-3m", "property": "relaxed structure and formation energy", "method": {"name": "r²SCAN+rVV10", "program": "our DFT code", "known_error": "On compounds with a large volume per atom in our tests, it missed measured formation enthalpies by 0.06 eV per atom and volumes by 1.7% on average. Its competing phases and elements may have used one too. Put on one zero, their energies agreed within 0.13 meV per atom in nine of ten, but about one magnetic run in fifty ended in another state."}, "notes": ["A learned potential took the relaxation's first steps, and DFT finished it. No distortion of lower symmetry was looked for, except any that an order of spins or orbitals brings, so the crystal may be unstable against one.", "The values with spin–orbit coupling rest on a further run, with no atom moved. All the others leave it out. In our tests on six compounds, our DFT code and VASP differed by 0.01 eV per atom on average in the coupling's effect on the formation energy.", "The hull is built from a list of measured and predicted phases of these elements, in the same method. Most of those were relaxed by a learned potential and then loosely by DFT, which in a few left the potential's cell as it was.", "In our tests the cohesive energies of 22 transition metals missed by 0.4 eV per atom on average, and a compound carries its elements' errors in proportion.", "The formation energy is relative to fcc Ag, fcc Au and orthorhombic S₈.", "Our list of phases has no other structure of this formula, so none was compared.", "r²SCAN+rVV10 puts Cu's and Ag's filled d levels too high, so such a compound's gap is typically 0.6 to 1.1 eV too narrow, and can close.", "With spin–orbit coupling a gap in r²SCAN+rVV10 is usually too narrow, so it needn't be nearer the real one than the gap without."], "caution": "Some of these results are doubtful; see the notes after them.", "structure": {"cell": {"a": 6.432, "c": 11.387}, "sites": [["Ag", "3a", 0, 0, 0], ["Au", "9e", 0.5, 0, 0], ["S", "6c", 0, 0, 0.2143]], "relaxed_in": "r²SCAN+rVV10", "before_relaxation": {"source": "a calculated one, made by putting other elements into a structure from the Materials Project or the Crystallography Open Database and relaxing it with the learned potential PET-OMat", "space_group": "R-3m", "cell": {"a": 7.274, "c": 10.032}, "sites": [["Ag", "3a", 0, 0, 0], ["Au", "9e", 0.5, 0, 0], ["S", "6c", 0, 0, 0.2391]]}}, "values": {"formation_energy_eV_per_atom": -0.057, "energy_above_hull_meV_per_atom": 34, "cohesive_energy_eV_per_atom": 3.52, "band_gap_eV": 1.85, "gap_is_direct": false, "least_direct_gap_eV": 1.89, "density_g_per_cm3": 9.31, "volume_Å3_per_atom": 22.67, "magnetic_order": "none", "formation_energy_with_spin_orbit_eV_per_atom": -0.039, "band_gap_with_spin_orbit_eV": 1.54, "least_direct_gap_with_spin_orbit_eV": 1.54, "dimensions_of_bonding": 3, "is_polar": false, "nearest_neighbours_Å": {"Au–S": 2.3, "Ag–S": 2.44}, "neighbours": {"Ag": "2 S at 2.44 Å (180° apart)", "Au": "2 S at 2.30 Å (180° apart)", "S": "3 Au at 2.30 Å and 1 Ag at 2.44 Å"}, "shortest_distances_of_other_pairs_Å": {"Ag–Au": 3.22, "Au–Au": 3.22}, "lowest_mixture_of_other_formulas": [{"formula": "AuS", "space_group": "C2/m", "share_of_atoms": 0.444, "formation_energy_eV_per_atom": -0.089, "structure_is_from": "our own calculations"}, {"formula": "AgAuS", "space_group": "Cc", "share_of_atoms": 0.333, "formation_energy_eV_per_atom": -0.116, "structure_is_from": "our own calculations"}, {"formula": "AgAu3", "space_group": "Pm-3m", "share_of_atoms": 0.222, "formation_energy_eV_per_atom": -0.059, "structure_is_from": "the Materials Project"}], "energy_above_that_mixture_meV_per_atom": 34}, "notes_on_the_results": {"notes": ["The crystal's relaxation moved far from the starting structure.", "No moments survive from a start with parallel spins.", "The band gap is indirect, from Γ to a point near k = (0, 0.1, 0.11). At their nearest, the two edges' k-points lie 0.13 Å⁻¹ apart. The least direct gap lies at a point near k = (0, 0.06, 0.11). Here k is in the reciprocal axes of the conventional cell."]}, "run_times": {"relaxation_and_ground_state": ["Our DFT code, r²SCAN+rVV10 single point, 3 runs (6 atoms): from 7 s (80 k-points, spin-polarised) to 14 s (7×7×7 k-mesh) on 4 vCPUs, summing to 31 s.", "Our DFT code, r²SCAN+rVV10 relaxation, 2 runs (6 atoms): 11 s (72 k-points, 3 steps) and 24 s (80 k-points, 8 steps) on 4 vCPUs (Intel Xeon).", "Our DFT code, r²SCAN+rVV10 single point with band energies, 5 runs (6 atoms, 72 k-points): from 13 s (bands at 32 k-points) to 15 s (bands at 44 k-points) on 4 vCPUs (Intel Xeon), summing to 70 s.", "Our DFT code, r²SCAN+rVV10+SOC single point with band energies (6 atoms, 50 k-points, bands at 11 k-points): 20 s on 4 vCPUs (Intel Xeon).", "Our DFT code, r²SCAN+rVV10+SOC single point with band energies (6 atoms, 50 k-points, with a search for the band edges over many further k-points): 6 s on 16 vCPUs (AMD EPYC).", "Together these used 12 vCPU-minutes."]}}